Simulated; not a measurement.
{"formula": "MgPuS2", "space_group": "P-3m1", "property": "Bader charges", "method": {"name": "r²SCAN, with Bader's analysis of the density", "program": "our DFT code", "known_error": "In our tests on over 100 crystals, our DFT code's and VASP's mean charges of an element differed by 0.01 e in the median, and by about 0.3 e at most, in perchlorates, where our DFT code's match a calculation with all the electrons."}, "notes": ["Sites are numbered by element in the order of the structure's list, and are given only where an element's atoms differ by 0.05 e or more.", "A Bader charge is not an oxidation state: in a salt it's usually smaller, and in an alloy it also counts how the atoms share the space.", "Our own script averages the atoms' charges, and gives any maximum of the density on a bond between two like atoms of a non-metal or metalloid to those atoms.", "Electrons between the atoms, as in an electride, count as an atom's unless the density has a maximum there.", "The values leave out spin–orbit coupling.", "The remaining notes are on the crystal's structure and ground state.", "A partly filled 5f shell has several states in r²SCAN, and a calculation can end in one that is up to 0.1 eV per atom above the lowest, with another gap and another ranking of the magnetic orders. In our tests, r²SCAN's volumes for metals with moments on plutonium ran from 6% too small to 10% too large.", "The ground state's moments on plutonium are the spins alone, without the orbital moments that spin–orbit coupling brings. The real moments on plutonium, and their order, may be quite different, and in many such metals they vanish.", "DFT can miss strong correlation in the 5f bands of plutonium, so the real states at the Fermi level may be quite different.", "The ground state's two gaps alone don't show whether spin–orbit coupling has inverted the bands.", "r²SCAN can give a metal moments that are too large, or that the real one lacks, and can choose the wrong order."], "caution": "The crystal's structure or ground state is in some doubt; see the notes after the results.", "structure": {"cell": {"a": 3.765, "c": 19.542}, "sites": [["Mg", "1a", 0, 0, 0], ["Mg", "2d", "1/3", "2/3", 0.1521], ["Pu", "1b", 0, 0, 0.5], ["Pu", "2d", "1/3", "2/3", 0.6779], ["S", "2c", 0, 0, 0.2265], ["S", "2d", "1/3", "2/3", 0.4108], ["S", "2d", "1/3", "2/3", 0.924]], "relaxed_in": "r²SCAN", "starting_structure": "a calculated one from the Alexandria database"}, "values": {"mean_charges_e": {"Mg": 1.71, "Pu": 1.43, "S": -1.57}, "charges_of_unlike_sites_e": {"S1": -1.54, "S2": -1.46, "S3": -1.71}, "mean_basin_volumes_Å3": {"Mg": 5.8, "Pu": 20.8, "S": 26.7}}, "ground_state": {"method": "r²SCAN", "program": "our DFT code", "energy_above_hull_meV_per_atom": 37, "magnetic_order": "ferrimagnetic", "kind_of_order_is_decided_in_this_method": false}, "notes_on_the_results": {"notes": ["The remaining notes are on the crystal's structure and ground state.", "The magnetic order is undecided, since the lowest states are too close to rank with confidence.", "The ground state's bands, in r²SCAN, touch or overlap only slightly, and that functional can close a real gap."]}, "run_times": {"this_property": ["Our DFT code, r²SCAN single point with Bader charges (12 atoms, 450 k-points, spin-polarised): 51 s on 16 vCPUs (Intel Xeon)."]}}